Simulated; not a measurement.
{"formula": "Ta3S2", "space_group": "Aem2", "property": "electron–phonon coupling and superconductivity", "method": {"name": "An attempt at harmonic phonons and their coupling to the electrons by linear response in r²SCAN, without spin–orbit coupling, and then at the isotropic Eliashberg equations, with an assumed μ* of 0.13, the conventional value (arXiv:cond-mat/9604124), which we take at the phonons' root mean square energy", "program": "dft", "known_error": "In our tests on 39 superconductors it gave 0.3 to 5.5 times the measured transition temperature, and typically 1.3 times, on 20 its λ was typically 1.5 times the value inferred from experiment, and a few metals that hardly superconduct, or don't, got transitions of up to 12 K. Those runs had passed the checks that this one failed."}, "notes": ["The DFT code relaxed the crystal again in r²SCAN, where its volume is the same. Linear response gave its harmonic phonons and their coupling to the electrons, on a mesh that stands for a supercell 12 Å wide. The electrons' smearing of 0.4 eV, with which the phonons were calculated, can hide a weak charge-density wave. For the sums over the Fermi surface, the phonons and their coupling were interpolated onto a much denser mesh.", "Spin–orbit coupling is left out, which may matter with Ta."], "caution": "Some of these results are doubtful; see the notes after them.", "values": {"electron_phonon_coupling_lambda": null, "superconducting_temperature_K": null}, "structure": {"cell": {"a": 7.497, "b": 17.327, "c": 5.645}, "sites": [["Ta", "4c", 0.0055, 0.25, 0], ["Ta", "4c", 0.3423, 0.25, 0.2669], ["Ta", "8d", 0.1045, 0.1082, 0.2517], ["Ta", "8d", 0.2802, 0.1669, 0.7445], ["S", "8d", 0.1717, 0.0412, 0.8773], ["S", "8d", 0.4155, 0.1172, 0.3749]], "relaxed_in": "r²SCAN", "starting_structure": "a measured one from the Crystallography Open Database"}, "ground_state": {"method": "r²SCAN", "program": "dft", "energy_above_hull_meV_per_atom": 0, "magnetic_order": "none"}, "notes_on_the_results": {"notes": ["No value is given. It is a semimetal or a poor metal, with a plasma energy of 0.5 eV in r²SCAN, whose few carriers depend too much on the functional and the mesh.", "λ isn't converged: on half as many points along each axis of the mesh for the Fermi surface, it differs by 61%. The run's numbers follow all the same. They may be far off.", "Coupling: λ = 0.09, with 0.08 states per eV per atom at r²SCAN's Fermi level. The phonons that couple have a logarithmic mean of 15.2 meV and a root mean square of 18.9 meV, so λ⟨ω²⟩ = 33 meV². That product goes inversely as the mass of the atoms that move, so it weighs light atoms most, and compares the strength of scattering only between crystals of like masses. The highest phonon is 49.0 meV.", "Phonons under 15.0 meV give half of λ. By wavevector, the 5% of the zone that couples most strongly gives half. The three lowest of the 60 branches give 6%. By the atoms that move, Ta gives 0.08 and S gives 0.01.", "Transition: the isotropic Eliashberg equations give none down to 0.1 K with an assumed repulsion of μ* = 0.13, or even 0.10.", "The coupling makes the electrons 1 + λ = 1.09 times as heavy, and with that their heat capacity over the temperature is γ = 0.98 mJ/(mol K²) per formula unit. The bands alone give a plasma energy of E = 0.5 eV and a Fermi speed of v = 0.15 × 10⁶ m/s, in the mean over directions. With no isotropic transition, no gap, penetration depth or coherence length is given.", "With an eighth of the points on the mesh for the Fermi surface, λ comes out 61% higher. The density of states on the mesh for the Fermi surface is 5% below the converged one, so λ is probably about as much too low. The figure that is given for the states at the Fermi level is the converged one, and not the mesh's. The phonons' own mesh wasn't refined. At q = (0, 0.5, 0.5), q = (0, 1, 0), q = (0.5, 0.5, 0.5) and q = (0.5, 1, 0) in the reciprocal axes of the cell that is given, where a distortion would double the primitive cell, the phonons are merely interpolated, so an instability there could be missed.", "The remaining notes are on the crystal's structure and ground state.", "The ground state's bands, in r²SCAN, touch or overlap only slightly, and that functional can close a real gap."]}, "run_times": {"this_property": ["r²SCAN single point, 2 runs (20 atoms): 18 s (24 k-points) and 46 s (240 k-points) on 4 vCPUs.", "r²SCAN relaxation (20 atoms, 120 k-points, 4 steps): 4 s on one H100 GPU.", "r²SCAN DFPT electron–phonon coupling with its ground state, Boltzmann resistivity and Eliashberg equations (20 atoms, 162 k-points, 6-point q-mesh, 3,072-point fine k- and q-mesh): 7.3 h on 60 vCPUs (Intel Xeon).", "Together these used 436 vCPU-hours and 4 s of an H100."]}}